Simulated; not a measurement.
{"formula": "Mg2AsN3", "space_group": "Cmc2_1", "property": "self-trapping of a carrier as a small polaron", "of": {"carrier": "electron"}, "method": {"name": "r²SCAN supercell at one k-point, searched from several distortions in PBEsol, with the carrier's self-interaction avoided by taking its energy from an orbital of the distorted, neutral cell and its forces from a run with a twentieth of it, and corrected for the cell's size", "program": "VASP 6.6.1, with our DFT code for the permittivities, and pydefect 0.10.1 for the correction", "known_error": "In 34 cases in oxides and halides, of which only three were free holes, it agreed with measurement on whether a carrier traps itself."}, "notes": ["The supercell has 72 atoms, and its images lie 9.9 Å apart. In that cell, at one mean-value k-point, away from Γ, VASP relaxed two starting distortions with PBEsol, and then with r²SCAN the lowest that stayed localised. In r²SCAN, at that k-point, the undistorted cell's lowest empty orbital is 71% on N, 18% on As and 11% on Mg, counting only what lies within spheres about the atoms, which would miss much of it if it is s-like. The electron's level is the energy of the lowest empty orbital of the distorted, neutral cell.", "A starting distortion around a single atom was calculated for As, and for no other element.", "The remaining notes are on the crystal's structure and ground state.", "The gap in r²SCAN is typically 20 to 30% too narrow, by our tests."], "values": {"trapping_energy_eV": 0.0}, "structure": {"cell": {"a": 9.93, "b": 5.745, "c": 5.036}, "sites": [["Mg", "8b", 0.1661, 0.163, 0], ["As", "4a", 0, 0.3334, 0.5005], ["N", "4a", 0, 0.3675, 0.8674], ["N", "8b", 0.1494, 0.1884, 0.4138]], "relaxed_in": "r²SCAN", "starting_structure": "a calculated one, made by putting other elements into a structure from the Materials Project or the Crystallography Open Database and relaxing it with the learned potential PET-OMat"}, "ground_state": {"method": "r²SCAN", "program": "our DFT code", "energy_above_hull_meV_per_atom": 0, "magnetic_order": "none"}, "notes_on_the_results": {"notes": ["A localised electron is only metastable, and costs 0.26 eV more than a free one at the conduction-band bottom. So the trapping energy is given as 0. Its level lies 1.14 eV below that edge, and the distortion costs 1.40 eV.", "29% of its orbital is on one As, with 52% in all on four N nearby. The As's 4 bonds to N, of 1.76 to 1.86 Å, lengthen by between 0.05 and 0.27 Å.", "These energies already include pydefect's correction for the cell's small size, mostly for the ions' polarisation beyond it. It lowers the electron's energy by 0.22 eV and deepens its level by 0.45 eV, but those parts depend on the supercell, and only the totals belong to the crystal. The correction uses a high-frequency permittivity of 4.3 to 4.6 by axis, and a static permittivity of 7.6 to 10.5 by axis."]}, "run_times": {"this_property": ["Our DFT code, r²SCAN single point (12 atoms, 72 k-points): 6 s on 4 vCPUs (Intel Xeon 6975P-C).", "Our DFT code, r²SCAN DFPT Γ-point phonons, permittivity and Born charges with their ground state (12 atoms, 72 k-points, further k-points of its own for the field's response): 28 s on 16 vCPUs (AMD EPYC).", "pydefect, finite-size charge corrections, 3 runs: 2 to 3 s each on 4 vCPUs (Intel Xeon), summing to 7 s."]}}